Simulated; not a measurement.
{"formula": "C17H26N2O9", "space_group": "P1", "property": "orbital make-up of the electronic states", "method": {"name": "r²SCAN+rVV10, with Löwdin's projections of the states", "program": "our DFT code", "known_error": "In our tests on 61 crystals, our DFT code and VASP agreed within 0.05 eV on a centre and 1 point on a share nine times in ten, but another choice of orbitals often changes a share by 10 to 60% of itself, and typically moves a centre by 0.1 eV, or by 0.3 for an early metal's d and 0.7 for a metal's p."}, "notes": ["Our DFT code projects the states on free atoms' orbitals, made orthogonal by Löwdin's method, and our own script averages over energy, so counts and shares are approximate.", "A shell's centre is the mean energy of the middle 80% of its filled states, over all its element's atoms, and its marks are the means around their 10% and 90% points. Its count includes its share of the bonds, so a formally empty shell has one too.", "What a shell has below the lowest energy that is counted, as in the 2s bands of N, O and F, is left out, so its count can be short.", "Energies are from the valence-band top, and states are counted down to −12 eV. A shell may have gaps between its marks, so its centre is a mean and needn't be a level. Weight in a distant band can pull a mark far out, and the centre too.", "The shares of the highest filled and the lowest empty state are means over any states that are degenerate with them. Those within 0.3 eV can differ, since a flatter band nearby can outweigh that state.", "The rest of the states lies in shells that aren't named, such as most elements' outer s, or in no orbital, as between the atoms.", "The remaining notes are on the crystal's structure and ground state.", "In a crystal of molecules, the gap in r²SCAN+rVV10 was typically 35 to 45% narrower than by G₀W₀ in our tests."], "structure": {"cell": {"a": 4.906, "b": 9.18, "c": 10.424, "alpha": 87.7, "beta": 80.84, "gamma": 85.98}, "sites": [["C", "1a", 0, 0, 0], ["C", "1a", 0.0288, 0.7558, 0.6588], ["C", "1a", 0.1273, 0.8571, 0.7508], ["C", "1a", 0.1624, 0.7729, 0.8775], ["C", "1a", 0.2143, 0.8715, 0.9849], ["C", "1a", 0.2425, 0.162, 0.8237], ["C", "1a", 0.3076, 0.3582, 0.5043], ["C", "1a", 0.2916, 0.6219, 0.2667], ["C", "1a", 0.3847, 0.2513, 0.6064], ["C", "1a", 0.3945, 0.5368, 0.9043], ["C", "1a", 0.384, 0.7112, 0.1468], ["C", "1a", 0.6584, 0.4485, 0.8625], ["C", "1a", 0.7153, 0.9063, 0.378], ["C", "1a", 0.7808, 0.7986, 0.482], ["C", "1a", 0.8421, 0.187, 0.1577], ["C", "1a", 0.9251, 0.2981, 0.2434], ["C", "1a", 0.983, 0.0801, 0.8693], ["H", "1a", 0.0912, 0.3979, 0.5242], ["H", "1a", 0.1489, 0.2982, 0.235], ["H", "1a", 0.0674, 0.6226, 0.2896], ["H", "1a", 0.1861, 0.6692, 0.6276], ["H", "1a", 0.2476, 0.1166, 0.1082], ["H", "1a", 0.3534, 0.3068, 0.4103], ["H", "1a", 0.2783, 0.2339, 0.8993], ["H", "1a", 0.331, 0.8946, 0.7062], ["H", "1a", 0.4384, 0.4506, 0.5006], ["H", "1a", 0.4256, 0.0891, 0.7956], ["H", "1a", 0.378, 0.5105, 0.2496], ["H", "1a", 0.4271, 0.9052, 0.9644], ["H", "1a", 0.3783, 0.6615, 0.3481], ["H", "1a", 0.4916, 0.9304, 0.3915], ["H", "1a", 0.6414, 0.3874, 0.7766], ["H", "1a", 0.6946, 0.3722, 0.9415], ["H", "1a", 0.778, 0.8574, 0.2831], ["H", "1a", 0.8329, 0.5161, 0.8382], ["H", "1a", 0.8079, 0.1608, 0.8856], ["H", "1a", 0.7995, 0.9555, 0.0334], ["H", "1a", 0.8437, 0.4058, 0.2139], ["H", "1a", 0.8362, 0.7105, 0.7041], ["H", "1a", 0.8721, 0.0272, 0.6969], ["H", "1a", 0.8345, 0.2751, 0.3443], ["H", "1a", 0.8183, 1.0066, 0.3817], ["H", "1a", 0.9787, 0.7142, 0.9145], ["O", "1a", 0.193, 0.255, 0.7138], ["O", "1a", 0.2004, 0.4949, 0.9797], ["O", "1a", 0.1716, 0.7919, 0.1077], ["O", "1a", 0.3986, 0.6707, 0.8456], ["O", "1a", 0.5974, 0.1736, 0.5951], ["O", "1a", 0.5979, 0.1778, 0.1435], ["O", "1a", 0.6202, 0.7108, 0.0911], ["O", "1a", 0.6742, 0.6833, 0.5071], ["O", "1a", 0.9747, 0.8439, 0.5464], ["N", "1a", 0.0502, 0.0989, 0.0971], ["N", "1a", 0.917, 0.9758, 0.7798]], "relaxed_in": "r²SCAN+rVV10", "starting_structure": "a measured one from the Crystallography Open Database"}, "values": {"filled_shells": {"C 2p": {"electrons_per_atom": 2.6, "centre_eV": -5.33, "lower_mark_eV": -8.5, "upper_mark_eV": -2.8}, "H 1s": {"electrons_per_atom": 0.6, "centre_eV": -5.21, "lower_mark_eV": -9.1, "upper_mark_eV": -2.8}, "O 2p": {"electrons_per_atom": 4.5, "centre_eV": -3.86, "lower_mark_eV": -8.0, "upper_mark_eV": -1.0}, "N 2p": {"electrons_per_atom": 3.8, "centre_eV": -4.62, "lower_mark_eV": -9.8, "upper_mark_eV": -0.2}}, "shares_within_0.3_eV_of_the_valence_band_top_percent": {"N 2p": 64, "C 2p": 14, "H 1s": 9, "O 2p": 5, "the rest": 8}, "shares_within_0.3_eV_of_the_conduction_band_bottom_percent": {"C 2p": 52, "O 2p": 31, "H 1s": 11, "the rest": 6}, "shares_of_the_highest_filled_state_percent": {"N 2p": 66, "C 2p": 14, "H 1s": 9, "O 2p": 3, "the rest": 8}, "shares_of_the_lowest_empty_state_percent": {"C 2p": 52, "O 2p": 29, "H 1s": 12, "the rest": 6}}, "ground_state": {"method": "r²SCAN+rVV10", "program": "our DFT code", "energy_above_hull_meV_per_atom": 171, "magnetic_order": "none"}, "notes_on_the_results": {"notes": ["The remaining notes are on the crystal's structure and ground state.", "Its volume ends 11% smaller than in the measured structure from which it began. The calculation leaves out thermal and zero-point expansion."]}, "run_times": {"this_property": ["Our DFT code, r²SCAN+rVV10 single point with density of states (54 atoms, 45 k-points, 432-point k-mesh for the density of states): 3.6 min on 16 vCPUs (AMD EPYC)."]}}